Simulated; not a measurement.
{"formula": "ZrRhPdGa", "space_group": "F-43m", "property": "plasma frequency and Fermi velocity", "method": {"name": "r²SCAN", "program": "The DFT code and BoltzTraP2 26.3.1", "known_error": "In our tests on 28 metals, its plasma frequencies missed the measured ones by 13% in the median and were mostly too high, most of all in the magnets Fe and FeSn, at 1.7 and 2.6 times the measured."}, "notes": ["BoltzTraP2 interpolated the bands from 120 irreducible k-points. The sums over the Fermi surface are at 300 K, without spin–orbit coupling. The plasma frequency is Drude's, unscreened. All electrons are taken to have one mean free path λ, which isn't calculated. Correlations that make electrons heavier are left out."], "structure": {"cell": {"a": 6.355}, "sites": [["Zr", "4a", 0, 0, 0], ["Rh", "4c", 0.25, 0.25, 0.25], ["Pd", "4d", 0.75, 0.75, 0.75], ["Ga", "4b", 0.5, 0.5, 0.5]], "relaxed_in": "r²SCAN", "starting_structure": "a calculated one from the Alexandria database"}, "values": {"plasma_frequency_eV": 4.23, "rms_fermi_velocity_1e5_m_per_s": 4.05, "resistivity_times_mean_free_path_1e-16_ohm_m2": 11.9}, "ground_state": {"method": "r²SCAN", "program": "dft", "energy_above_hull_meV_per_atom": 80, "magnetic_order": "none"}, "notes_on_the_results": {"notes": ["On their own k-mesh, these sums have 0.67 states per eV and atom at the Fermi level."]}, "run_times": {"this_property": ["r²SCAN single point with band energies, 3 runs (4 atoms, 9×9×9 k-mesh): from 8 s (bands at 56 k-points) to 19 s (bands at 320 k-points) on 4 vCPUs (Intel Xeon), summing to 42 s.", "BoltzTraP2, band interpolation and Boltzmann transport, 2 runs (4 atoms, 4 bands): 5 s (56 irreducible k-points) and 5 s (120 irreducible k-points) on 4 vCPUs (AMD EPYC).", "Together these used 3.5 vCPU-minutes."]}}